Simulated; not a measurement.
{"formula": "Sc2Rh5GaB2", "space_group": "P4/mbm", "property": "Seebeck coefficient against doping and temperature", "of": {"carriers": "holes"}, "method": {"name": "Boltzmann equation at a constant relaxation time, on HSE06's bands with spin–orbit coupling, as our own script fitted them to its levels and r²SCAN's", "program": "The DFT code and BoltzTraP2 26.3.1", "known_error": "In our tests on five undoped semimetals at 300 K, it had the wrong sign in two, and missed the measured coefficients by 8 to 79 μV/K, while it gave another, Fe₂VAl, a false gap of about 1 eV. In later tests with the DFT code on ScAs and WSi₂, whose bands overlap by over 1 eV, it had the right signs, and missed their small coefficients by up to 7 μV/K. Our only test on a doped crystal whose bands overlap by over 0.1 eV in r²SCAN was Cu₃SbSe₄, which is really a semiconductor, and there it missed measured coefficients by up to 370 μV/K."}, "notes": ["BoltzTraP2 interpolated the bands from 616 k-points that symmetry leaves distinct, and misses further points near the edges by about 6 meV.", "Each mass is that of one parabolic band with as many holes and the same conductivity or Seebeck coefficient. Those are of the holes alone, and count the undoped crystal's own among them.", "The values without an axis are for grains of all orientations side by side.", "While one sign of carrier conducts, the coefficient depends on how the relaxation time changes with energy, and not on its length. The second set of values has scattering in proportion to the density of states, which in doped crystals missed measurements by more, nearly always falling short, and sometimes had the wrong sign. Among undoped semimetals it had the measured sign in CoSi, NbP, NbAs, TaAs and ScAs, but on r²SCAN's bands not in Fe₂VAl.", "Doping only moves the Fermi level in the static crystal's bands, which is crude at 10²¹ per cm³. Phonon drag and polarons are left out, and whether the crystal can be so doped or so heated isn't calculated."], "caution": "Some of these results are doubtful; see the notes after them.", "structure": {"cell": {"a": 9.256, "c": 3.06}, "sites": [["Sc", "4g", 0.1746, 0.6746, 0], ["Rh", "2c", 0, 0.5, 0.5], ["Rh", "8j", 0.0711, 0.2164, 0.5], ["Ga", "2a", 0, 0, 0], ["B", "4g", 0.3753, 0.8753, 0]], "relaxed_in": "r²SCAN", "starting_structure": "a measured one from the Crystallography Open Database"}, "values": {"net_doping_per_cm3": [1e+18, 1e+19, 1e+20, 1e+21], "seebeck_coefficient_microvolt_per_K": {"300 K": [26, 26, 26, 18], "600 K": [39, 39, 38, 28], "900 K": [44, 44, 43, 36]}, "seebeck_coefficient_with_scattering_by_density_of_states_microvolt_per_K": {"300 K": [-1, -1, 0, -1], "600 K": [-15, -15, -14, -14], "900 K": [-27, -27, -27, -25]}, "seebeck_coefficient_by_axis_microvolt_per_K": {"a": {"300 K": [35, 35, 34, 22], "600 K": [61, 61, 59, 41], "900 K": [78, 78, 76, 59]}, "c": {"300 K": [18, 18, 18, 13], "600 K": [21, 21, 21, 16], "900 K": [18, 18, 18, 16]}}, "conductivity_over_relaxation_time_1e18_per_ohm_m_s": {"300 K": [160, 160, 160, 190], "600 K": [150, 150, 160, 180], "900 K": [150, 150, 150, 170]}, "conductivity_over_relaxation_time_by_axis_1e18_per_ohm_m_s": {"a": {"300 K": [110, 110, 110, 140], "600 K": [100, 100, 100, 130], "900 K": [93, 93, 95, 120]}, "c": {"300 K": [260, 260, 260, 300], "600 K": [260, 260, 260, 290], "900 K": [250, 250, 260, 270]}}, "undoped_seebeck_coefficient_microvolt_per_K": {"300 K": 26, "600 K": 39, "900 K": 44}, "undoped_seebeck_coefficient_with_scattering_by_density_of_states_microvolt_per_K": {"300 K": -1, "600 K": -15, "900 K": -27}, "undoped_seebeck_coefficient_by_axis_microvolt_per_K": {"a": {"300 K": 35, "600 K": 61, "900 K": 78}, "c": {"300 K": 18, "600 K": 21, "900 K": 18}}, "undoped_conductivity_over_relaxation_time_1e18_per_ohm_m_s": {"300 K": 160, "600 K": 150, "900 K": 150}, "undoped_conductivity_over_relaxation_time_by_axis_1e18_per_ohm_m_s": {"a": {"300 K": 110, "600 K": 100, "900 K": 93}, "c": {"300 K": 260, "600 K": 260, "900 K": 250}}, "undoped_carriers_of_each_sign_per_cm3": {"300 K": 1.1e+21, "600 K": 1.2e+21, "900 K": 1.3e+21}, "fermi_level_below_the_valence_band_top_eV": {"300 K": [0.29, 0.29, 0.29, 0.35], "600 K": [0.28, 0.28, 0.28, 0.34], "900 K": [0.26, 0.26, 0.27, 0.33]}, "conductivity_mass_in_electron_masses": {"300 K": [0.4, 0.4, 0.41, 0.46], "600 K": [0.44, 0.44, 0.45, 0.5], "900 K": [0.5, 0.5, 0.51, 0.56]}, "seebeck_mass_in_electron_masses": {"300 K": [1.8, 1.8, 1.8, 1.8], "600 K": [1.8, 1.8, 1.8, 1.7], "900 K": [1.7, 1.7, 1.7, 1.7]}, "highest_power_factor_over_relaxation_time_1e10_W_per_m_K2_s": {"300 K": 11, "600 K": 23, "900 K": 28}, "doping_at_that_power_factor_per_cm3": {"300 K": 1e+17, "600 K": 1e+17, "900 K": 1e+17}, "seebeck_coefficient_at_that_power_factor_microvolt_per_K": {"300 K": 26, "600 K": 39, "900 K": 44}, "overlap_of_these_bands_eV": 0.54}, "ground_state": {"method": "r²SCAN", "program": "dft", "energy_above_hull_meV_per_atom": 0, "magnetic_order": "none"}, "notes_on_the_results": {"notes": ["The bands are r²SCAN's, corrected by a fit to HSE06's own levels at 63 k-points. Near the edges the fit misses a point that is left out of it by about 28 meV, on average.", "The bands have an overlap of 0.54 eV, against an overlap of 0.44 eV in r²SCAN with spin–orbit coupling. A narrow gap or an overlap can change much with the method, and these results with it.", "Within 0.3 eV of their top, the valence bands have maxima at a point near k = (0.5, 0.5, 0.4) (2 valleys, shared by 2 bands), at a point near k = (0, 0, 0.32) (2 valleys, 0.07 eV lower), at a point near k = (0, 0, 0.32) (2 valleys, 0.13 eV lower) and at a point near k = (0.29, 0.27, 0.37) (8 valleys, 0.28 eV lower). Here k is in the reciprocal axes of the conventional cell. Near the valence band's top the fit misses one of HSE06's own levels by 41 meV, so a valley there may be only the fit's, and the holes' masses and coefficients may be well off. Near the conduction band's bottom the fit misses one of HSE06's own levels by 37 meV. Valleys with a barrier of under 15 meV between them count as one.", "If the real crystal has a gap, even HSE06 may leave it too narrow or closed, since the structure was relaxed without one, which can move the bonds that set it.", "The undoped crystal's own electrons and holes change the coefficient by 10 μV/K or more up to 10²¹ per cm³ at 300 K, up to 10²¹ at 600 K and up to 10²¹ at 900 K, and the second set's often at heavier doping and lower temperature too. Those values hang on the overlap, and on giving electrons and holes the same relaxation time.", "The undoped values hang on the overlap, and the coefficient above all on the assumption that electrons and holes have the same relaxation time. At 300, 600 and 900 K the two sets disagree even in its sign, so the bands alone don't settle it.", "The highest power factor is sought among the dopings of 10¹⁷ to 10²¹ per cm³ that give the coefficient the carriers' own sign, and leave the Fermi level within 0.5 eV of the overlap. At 300, 600 and 900 K it is still rising at one of those limits. At 300, 600 and 900 K its coefficient is under 100 μV/K in size, so the carriers' own conduction of heat would leave a poor thermoelectric."]}, "run_times": {"this_property": ["r²SCAN+SOC single point with band energies, 19 runs (20 atoms, 224 k-points): from 32 s (bands at 9 k-points) to 60 s (bands at 51 k-points) on 16 vCPUs (AMD EPYC), summing to 16 min.", "Gaussian-process model of a hybrid's correction to the bands, 5 runs: 3 to 5 s each on 4 vCPUs (Intel Xeon), summing to 22 s.", "HSE06+SOC single point with band energies, 9 runs (20 atoms, 20 k-points, bands at 6 k-points, light settings): 80 to 92 s each on 32 vCPUs (AMD EPYC), summing to 13 min.", "BoltzTraP2, band interpolation and Boltzmann transport (20 atoms, 22 bands, 616 irreducible k-points): 13 s on 4 vCPUs (Intel Xeon).", "BoltzTraP2, band interpolation and search for valleys (20 atoms, 22 bands, 616 irreducible k-points): 9 s on 4 vCPUs (Intel Xeon).", "Together these used 11 vCPU-hours."]}}